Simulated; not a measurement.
{"formula": "ErCuW2O8", "space_group": "P2/c", "property": "electric field gradients and quadrupole couplings", "method": {"name": "r²SCAN", "program": "our DFT code", "known_error": "In our tests on 74 crystals, 83 quadrupole couplings of various elements lay typically 10% from the measured ones, and within 25% four times in five, though small ones can be far off."}, "notes": ["The gradients are for atoms at rest. Vzz is the tensor's principal value of largest size. A coupling is the size of eQVzz/h, for the isotope's tabulated quadrupole moment Q (Stone, IAEA, INDC(NDS)-0833, 2021). A site's number counts its element's sites in the structure's order.", "Spin–orbit coupling is left out, which can move the gradients at and beside W. In our tests it moved some heavy elements' by next to nothing, and Bi's in Bi₂Se₃ by over half.", "We haven't compared a gradient at W with measurement, so the known error doesn't cover it.", "Any hyperfine field from the 4f moments of Er is left out.", "The remaining notes are on the crystal's structure and ground state.", "Er is calculated as trivalent, with its 4f electrons held in the core, so their moment and levels are left out. Its PAW file is pslibrary's, regenerated with an added f projector that was set by agreement with VASP.", "r²SCAN binds monovalent Cu in oxides too weakly against divalent Cu and the metal, by about 0.1 eV for each Cu atom in our test against measurement. So it makes Cu₂O unstable against CuO and Cu, though the real one is stable.", "r²SCAN puts Cu's and Ag's filled d levels too high, so such a compound's gap is typically 0.8 to 1.5 eV too narrow, and can close.", "The ground state's values with spin–orbit coupling are our DFT code's without it, plus the changes that VASP finds in r²SCAN, since our DFT code can't add it with our PAW files that hold 4f electrons in the core."], "caution": "Some of these results are doubtful; see the notes after them.", "values": {"sites": {"Er": {"Vzz_1e21_V_per_m2": null}, "Cu": {"Vzz_1e21_V_per_m2": 2.21, "asymmetry": 0.74, "Vzz_axis": "along b", "isotope": "63Cu", "quadrupole_coupling_size_MHz": 11.8, "highest_NQR_line_MHz": 6.4}, "W": {"Vzz_1e21_V_per_m2": 21.5, "asymmetry": 0.89}, "O1": {"Vzz_1e21_V_per_m2": 3.27, "asymmetry": 0.92, "isotope": "17O", "quadrupole_coupling_size_MHz": 2.03, "highest_NQR_line_MHz": 0.543}, "O2": {"Vzz_1e21_V_per_m2": -2.02, "asymmetry": 0.28, "isotope": "17O", "quadrupole_coupling_size_MHz": 1.25, "highest_NQR_line_MHz": 0.37}, "O3": {"Vzz_1e21_V_per_m2": 2.49, "asymmetry": 0.96, "isotope": "17O", "quadrupole_coupling_size_MHz": 1.54, "highest_NQR_line_MHz": 0.411}, "O4": {"Vzz_1e21_V_per_m2": 2.97, "asymmetry": 0.82, "isotope": "17O", "quadrupole_coupling_size_MHz": 1.84, "highest_NQR_line_MHz": 0.501}}}, "structure": {"cell": {"a": 4.982, "b": 5.845, "c": 10.828, "beta": 114.04}, "sites": [["Er", "2e", 0, 0.188, 0.25], ["Cu", "2f", 0.5, 0.7868, 0.25], ["W", "4g", 0.2352, 0.3217, 0.9844], ["O", "4g", 0.1513, 0.4143, 0.6143], ["O", "4g", 0.2137, 0.1305, 0.1095], ["O", "4g", 0.2712, 0.1306, 0.8621], ["O", "4g", 0.3478, 0.387, 0.4056]], "relaxed_in": "r²SCAN", "starting_structure": "a calculated one from the Materials Project"}, "ground_state": {"method": "r²SCAN", "program": "our DFT code", "energy_above_hull_meV_per_atom": 13, "magnetic_order_without_4f_moments": "none"}, "notes_on_the_results": {"notes": ["In 10²¹ V/m², Vzz comes out as +14.8 (asymmetry 0.74) at Er. That isn't given as a value, since the 4f electrons are frozen as a round shell, which leaves out their own gradient.", "By Löwdin's projections, Cu's d orbitals hold 9.70 electrons, and dxy + dx²−y² − (dxz + dyz)/2 − dz² is −0.06, with z along the axis of Vzz. These counts move charge from anions to cations, so they compare only between sites with like neighbours, and to about 0.03 electron. A positive imbalance makes Vzz more positive, but uneven p orbitals, which aren't counted, often outweigh it.", "Where the asymmetry is near 1, Vzz's sign and axis say little."]}, "run_times": {"this_property": ["Our DFT code, r²SCAN single point with electric field gradients (24 atoms, 140 k-points): 21 s on 16 vCPUs (AMD EPYC).", "Our DFT code, r²SCAN single point (24 atoms, 140 k-points): 25 s on 16 vCPUs (AMD EPYC).", "Together these used 12 vCPU-minutes."]}}